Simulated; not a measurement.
{"formula": "Zr4CSe5", "space_group": "C2/m", "property": "plasma frequency and Fermi velocity", "method": {"name": "r²SCAN", "program": "The DFT code and BoltzTraP2 26.3.1", "known_error": "In our tests on 28 metals, its plasma frequencies missed the measured ones by 13% in the median and were mostly too high, most of all in the magnets Fe and FeSn, at 1.7 and 2.6 times the measured."}, "notes": ["BoltzTraP2 interpolated the bands from 262 irreducible k-points. The sums over the Fermi surface are at 300 K, without spin–orbit coupling. The plasma frequency is Drude's, unscreened. All electrons are taken to have one mean free path λ, which isn't calculated. Correlations that make electrons heavier are left out."], "values": {"plasma_frequency_eV": 2.68, "rms_fermi_velocity_1e5_m_per_s": 4.13, "resistivity_times_mean_free_path_1e-16_ohm_m2": 30.5, "lowest_plasma_frequency_eV": 1.55, "highest_plasma_frequency_eV": 3.87, "resistivity_times_mean_free_path_along_best_axis_1e-16_ohm_m2": 16.2, "resistivity_times_mean_free_path_along_worst_axis_1e-16_ohm_m2": 73.5}, "structure": {"cell": {"a": 16.272, "b": 3.637, "c": 7.445, "beta": 102.38}, "sites": [["Zr", "4i", 0.1474, 0, 0.073], ["Zr", "4i", 0.4993, 0, 0.2192], ["C", "2a", 0, 0, 0], ["Se", "2c", 0, 0, 0.5], ["Se", "4i", 0.33, 0, 0.1794], ["Se", "4i", 0.335, 0, 0.6639]], "relaxed_in": "r²SCAN", "starting_structure": "a calculated one from the Alexandria database"}, "ground_state": {"method": "r²SCAN", "program": "dft", "energy_above_hull_meV_per_atom": 60, "magnetic_order": "none"}, "notes_on_the_results": {"notes": ["The plasma frequency is 3.87 eV along b, 2.05 at 26° from c and 1.55 at 12° from [101], with a root mean square of 2.68. On their own k-mesh, these sums have 0.35 states per eV and atom at the Fermi level.", "The resistivity times λ is 16.2 × 10⁻¹⁶ Ω m² along b, 43.6 at 27° from c and 73.5 at 13° from [101], with a harmonic mean of 30.5."]}, "run_times": {"this_property": ["r²SCAN single point with band energies, 3 runs (10 atoms, 240 k-points): from 13 s (bands at 112 k-points) to 19 s (bands at 320 k-points) on 16 vCPUs (AMD EPYC), summing to 48 s.", "BoltzTraP2, band interpolation and Boltzmann transport, 2 runs (10 atoms, 4 bands): 3 s (112 irreducible k-points) and 3 s (262 irreducible k-points) on 4 vCPUs (AMD EPYC).", "Together these used 13 vCPU-minutes."]}}